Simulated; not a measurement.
{"formula": "CuNi3Se6", "space_group": "R3", "property": "optical response and colour of a metal", "method": {"name": "r²SCAN", "program": "dft", "known_error": "In our tests on 21 metals, its reflectance near 633 nm missed the measured one by 4 percentage points in the median, but by 19 to 28 in copper, TiN and AuAl₂, and in an earlier test by 38 in VN."}, "notes": ["The spectrum is that of independent particles, without local fields or spin–orbit coupling. The free electrons' damping isn't calculated, but taken as 0.1 eV. The transitions between bands are smeared by 0.1 eV, and their lifetimes, which would smooth peaks and dips, are left out.", "A reflectance is a flat surface's at normal incidence, and the colour is that of its mirror reflection in daylight. They and ε are means over polarisations. The film is free-standing and has that mean ε, and the sunlight is AM1.5G. The sphere is far smaller than the wavelength, and a value for a range is a mean over photon energy. The dip is the lowest clear local minimum from 390 to 750 nm, and its place is only rough.", "The lowest plasmon is taken as the first energy at which ε₁ rises through zero with an ε₂ under 2, or under 5 if that zero is sharp. The strongest peak of energy loss can lie far higher. Over 8 eV ε₁ often grazes zero, so the plasmon can be many eV wide, and another zero could have counted. Its energy hasn't been tested against measurement."], "structure": {"cell": {"a": 6.162, "c": 16.13}, "sites": [["Cu", "3a", 0, 0, 0], ["Ni", "3a", 0, 0, 0.1974], ["Ni", "3a", 0, 0, 0.5077], ["Ni", "3a", 0, 0, 0.7017], ["Se", "9b", 0.0028, 0.6895, 0.1036], ["Se", "9b", 0.0385, 0.3595, 0.2682]], "relaxed_in": "r²SCAN", "starting_structure": "a calculated one from the Alexandria database"}, "values": {"unscreened_plasma_energy_of_free_electrons_eV": 3.19, "least_unscreened_plasma_energy_over_polarisations_eV": 3.04, "polarisation_of_plasmon_and_onset": "none, as they are those of the mean ε", "lowest_plasmon_eV": 20.5, "interband_onset_eV": null, "reflectance_percent": {"450 nm": 61, "550 nm": 65, "633 nm": 64, "650 nm": 63}, "permittivity_at_633_nm": {"ε1": -9.2, "ε2": 23}, "dip_in_reflectance": {"wavelength_nm": 700, "reflectance_percent": 61}, "interband_ε2": {"0.5 eV": 127, "0.75 eV": 70, "1 eV": 41, "1.25 eV": 30, "1.5 eV": 24, "2 eV": 21, "3 eV": 8.5, "5 eV": 3.7}, "plasmonic_quality_−ε1/ε2_at_633_nm": 0.41, "colour_CIELAB": {"L*": 84, "a*": 0, "b*": 3, "C*": 3}, "sunlight_absorbed_by_an_opaque_piece_percent": 34, "daylight_through_a_10_nm_film_percent": 24, "width_of_hyperbolic_range_eV": 0.0, "absorption_of_a_small_sphere_in_water_um2_per_um3": {"400 to 700 nm": 20, "700 to 1350 nm": 4.8}, "mean_interband_ε2_from_800_to_2500_nm": 51}, "ground_state": {"method": "r²SCAN", "program": "dft", "energy_above_hull_meV_per_atom": 92, "magnetic_order": "none"}, "notes_on_the_results": {"notes": ["The free electrons' plasma energy is 3.19 eV (3.3 across c and 3.0 along c). The mean ε₁ first rises through zero at 0.27 eV, but with an ε₂ of 189 that is too damped to count as a plasmon. The lowest zero that is sharp, or has little loss, is the plasmon at 20.50 eV.", "The mean ε₂ of the transitions between bands is already over 1 at 0.3 eV, the lowest energy that is looked at, so no onset is given. A clear window, in which it stays under 1 just above the plasmon, is looked for only where the plasmon lies under 5 eV.", "At 633 nm, depending on the polarisation, it reflects 63% across c and 67% along c, a contrast of 4 points.", "Between 0.5 and 5 eV, a small sphere of it in water absorbs with its most prominent peak at 4.32 eV, where its cross-section for each volume is 91 μm² per μm³ and ε is −2.8 + 4.3i for the polarisation that absorbs most. The sphere's plasmon needs ε₁ near −3.5 and a small ε₂.", "From 5.14 eV to 5.87 eV, ε₁ is negative for one polarisation and positive for another, and that is the widest of several such stretches. But to count as hyperbolic it has to be larger in size than ε₂ in both, and no such range is 0.05 eV wide. Within that stretch it comes nearest at 5.62 eV, where ε is 0.96 + 3.4i across c and −0.95 + 3.3i along c."]}, "run_times": {"this_property": ["r²SCAN single point with independent-particle optics (10 atoms, 7×7×7 k-mesh, 153 bands, k·p interpolation between the k-points): 2.2 min on 4 vCPUs (AMD EPYC)."]}}